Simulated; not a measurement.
{"series": "Crystals in Cmcm with 4 In, 2 Pt and 2 X in the primitive cell: Hall coefficients", "what_changes": "the element X, and at times its site or the structure's type", "about": "These values are gathered from the members' own records, and the series may have further members that aren't given here. A pair of members is compared in the methods that have both. The methods disagree on it if two put it in opposite orders, each by more than any stated margin, and it's otherwise too close to tell if one is within that margin. Signs are counted likewise. A percentage is null where the mean size is within the margin. Agreement between methods doesn't show that they're right.", "quantities": [{"quantity": "the mean weak-field Hall coefficient at 295 K, for equal mean free paths, in 1e-10 m³/C", "methods_and_checks": ["Plane-wave PAW DFT, on perfect crystals at zero pressure, some of which may really be disordered, or stable only at another pressure or temperature. The main method is r²SCAN. Every method takes the main one's 0 K lattice. The transport is semiclassical, and the scattering isn't calculated: all states are assumed to have equal paths. The mean is a third of the Hall tensor's trace, and is negative for electrons. Our Hall coefficients missed their lab check, which was fixed beforehand for equal paths. In 15 nonmagnetic compounds at room temperature, two of them silicides and none an aluminide, the main method's differed from the measured ones by a median 59%, with one sign wrong, and 5 of 14 elements' signs were wrong too. For equal times the compounds' differed by 57%, with no sign wrong. With the phonons' own scattering they differed by 39%, with no sign wrong, in the 14 that gave a value. Most of the measurements are of films or were read off figures, and three doubtful ones were left out. Other studies of three of our worst misses, which we looked for only afterwards, differ from those used by up to tenfold and lie nearer to ours, so these figures may overstate our errors up to twofold."], "members": [{"member": "CaPtIn2 (Cmcm)", "note": "In HSE06 the program warned of a possible lower state, with a gap or unpaired spins, though true metals can get that warning too. None was searched for. In r²SCAN its bands' parts of the mean Hall coefficient for equal paths nearly cancel, so unequal scattering could change even its sign.", "r²SCAN": 0.259, "PBEsol": 0.05, "LAK": 0.296, "HSE06": 0.342, "r²SCAN with spin–orbit coupling": 0.25}, {"member": "SrPtIn2 (Cmcm)", "r²SCAN": -1.97, "PBEsol": -2.13, "LAK": -2.07, "HSE06": -1.15, "r²SCAN with spin–orbit coupling": -1.72}, {"member": "BaPtIn2 (Cmcm)", "note": "The mean Hall coefficient's sign depends on the scattering: r²SCAN's for equal paths is the opposite of that for equal times, and so may be wrong. In r²SCAN its bands' parts of the mean Hall coefficient for equal paths nearly cancel, so unequal scattering could change even its sign.", "r²SCAN": -0.683, "PBEsol": -1.22, "LAK": -0.544, "HSE06": -0.766, "r²SCAN with spin–orbit coupling": -0.368}], "agreement": {"margin": 0.05, "all methods": {"on_each_member's_sign": {"agree": 2, "disagree": 0, "too_close_to_tell": 1}, "on_each_pair's_order": {"agree": 3, "disagree": 0}}, "PBEsol against r²SCAN": {"on_each_member's_sign": {"agree": 2, "disagree": 0, "too_close_to_tell": 1}, "on_each_pair's_order": {"agree": 3, "disagree": 0}, "mean_difference": -0.302, "mean_absolute_difference_as_percent_of_the_mean_size": 31.1, "mean_absolute_difference_in_changes_between_members_as_percent_of_their_mean_size": 16.9}, "LAK against r²SCAN": {"on_each_member's_sign": {"agree": 3, "disagree": 0}, "on_each_pair's_order": {"agree": 3, "disagree": 0}, "mean_difference": 0.0253, "mean_absolute_difference_as_percent_of_the_mean_size": 9.5, "mean_absolute_difference_in_changes_between_members_as_percent_of_their_mean_size": 10.7}, "HSE06 against r²SCAN": {"on_each_member's_sign": {"agree": 3, "disagree": 0}, "on_each_pair's_order": {"agree": 3, "disagree": 0}, "mean_difference": 0.273, "mean_absolute_difference_as_percent_of_the_mean_size": 33.9, "mean_absolute_difference_in_changes_between_members_as_percent_of_their_mean_size": 40.5}, "r²SCAN with spin–orbit coupling against r²SCAN": {"on_each_member's_sign": {"agree": 3, "disagree": 0}, "on_each_pair's_order": {"agree": 3, "disagree": 0}, "mean_difference": 0.185, "mean_absolute_difference_as_percent_of_the_mean_size": 19.7, "mean_absolute_difference_in_changes_between_members_as_percent_of_their_mean_size": 14.5}}}, {"quantity": "the mean weak-field Hall coefficient at 295 K, for equal relaxation times, in 1e-10 m³/C", "methods_and_checks": ["Plane-wave PAW DFT, on perfect crystals at zero pressure, some of which may really be disordered, or stable only at another pressure or temperature. The main method is r²SCAN. Every method takes the main one's 0 K lattice. The transport is semiclassical, and the scattering isn't calculated: all states are assumed to have equal times. The mean is a third of the Hall tensor's trace, and is negative for electrons. Our Hall coefficients missed their lab check, which was fixed beforehand for equal paths. In 15 nonmagnetic compounds at room temperature, two of them silicides and none an aluminide, the main method's differed from the measured ones by a median 59%, with one sign wrong, and 5 of 14 elements' signs were wrong too. For equal times the compounds' differed by 57%, with no sign wrong. With the phonons' own scattering they differed by 39%, with no sign wrong, in the 14 that gave a value. Most of the measurements are of films or were read off figures, and three doubtful ones were left out. Other studies of three of our worst misses, which we looked for only afterwards, differ from those used by up to tenfold and lie nearer to ours, so these figures may overstate our errors up to twofold."], "members": [{"member": "CaPtIn2 (Cmcm)", "note": "In HSE06 the program warned of a possible lower state, with a gap or unpaired spins, though true metals can get that warning too. None was searched for. In r²SCAN its bands' parts of the mean Hall coefficient for equal paths nearly cancel, so unequal scattering could change even its sign.", "r²SCAN": 0.712, "PBEsol": 0.228, "LAK": 0.644, "HSE06": 0.885, "r²SCAN with spin–orbit coupling": 0.796}, {"member": "SrPtIn2 (Cmcm)", "r²SCAN": -0.711, "PBEsol": -1.04, "LAK": -0.882, "HSE06": -0.651, "r²SCAN with spin–orbit coupling": -0.538}, {"member": "BaPtIn2 (Cmcm)", "note": "The mean Hall coefficient's sign depends on the scattering: r²SCAN's for equal paths is the opposite of that for equal times, and so may be wrong. In r²SCAN its bands' parts of the mean Hall coefficient for equal paths nearly cancel, so unequal scattering could change even its sign.", "r²SCAN": 1.51, "PBEsol": 1.3, "LAK": 1.62, "HSE06": 1.33, "r²SCAN with spin–orbit coupling": 1.85}], "agreement": {"margin": 0.05, "all methods": {"on_each_member's_sign": {"agree": 3, "disagree": 0}, "on_each_pair's_order": {"agree": 3, "disagree": 0}}, "PBEsol against r²SCAN": {"on_each_member's_sign": {"agree": 3, "disagree": 0}, "on_each_pair's_order": {"agree": 3, "disagree": 0}, "mean_difference": -0.341, "mean_absolute_difference_as_percent_of_the_mean_size": 34.9, "mean_absolute_difference_in_changes_between_members_as_percent_of_their_mean_size": 12.3}, "LAK against r²SCAN": {"on_each_member's_sign": {"agree": 3, "disagree": 0}, "on_each_pair's_order": {"agree": 3, "disagree": 0}, "mean_difference": -0.043, "mean_absolute_difference_as_percent_of_the_mean_size": 11.9, "mean_absolute_difference_in_changes_between_members_as_percent_of_their_mean_size": 12.7}, "HSE06 against r²SCAN": {"on_each_member's_sign": {"agree": 3, "disagree": 0}, "on_each_pair's_order": {"agree": 3, "disagree": 0}, "mean_difference": 0.0177, "mean_absolute_difference_as_percent_of_the_mean_size": 14.1, "mean_absolute_difference_in_changes_between_members_as_percent_of_their_mean_size": 15.9}, "r²SCAN with spin–orbit coupling against r²SCAN": {"on_each_member's_sign": {"agree": 3, "disagree": 0}, "on_each_pair's_order": {"agree": 3, "disagree": 0}, "mean_difference": 0.199, "mean_absolute_difference_as_percent_of_the_mean_size": 20.4, "mean_absolute_difference_in_changes_between_members_as_percent_of_their_mean_size": 11.5}}}, {"quantity": "the transverse magnetoresistance at 295 K, in 10 T and for a path of 10 nm, in %", "methods_and_checks": ["Plane-wave PAW DFT, on perfect crystals at zero pressure, some of which may really be disordered, or stable only at another pressure or temperature. The main method is r²SCAN. Every method takes the main one's 0 K lattice. The transport is semiclassical, and the scattering isn't calculated: all states are assumed to have equal paths. It's a mean over three axes at right angles, and has no lab check."], "members": [{"member": "CaPtIn2 (Cmcm)", "note": "In HSE06 the program warned of a possible lower state, with a gap or unpaired spins, though true metals can get that warning too. None was searched for.", "r²SCAN": 2.2, "PBEsol": 2.2, "LAK": 2.2, "HSE06": 2.4, "r²SCAN with spin–orbit coupling": 2.8}, {"member": "SrPtIn2 (Cmcm)", "r²SCAN": 1.7, "PBEsol": 1.7, "LAK": 1.6, "HSE06": 2.0, "r²SCAN with spin–orbit coupling": 2.3}, {"member": "BaPtIn2 (Cmcm)", "r²SCAN": 1.5, "PBEsol": 1.7, "LAK": 1.3, "HSE06": 1.4, "r²SCAN with spin–orbit coupling": 1.7}], "agreement": {"margin": 0.01, "all methods": {"on_each_member's_sign": {"agree": 3, "disagree": 0}, "on_each_pair's_order": {"agree": 2, "disagree": 0, "too_close_to_tell": 1}}, "PBEsol against r²SCAN": {"on_each_member's_sign": {"agree": 3, "disagree": 0}, "on_each_pair's_order": {"agree": 2, "disagree": 0, "too_close_to_tell": 1}, "mean_difference": 0.0667, "mean_absolute_difference_as_percent_of_the_mean_size": 3.7, "mean_absolute_difference_in_changes_between_members_as_percent_of_their_mean_size": 28.6}, "LAK against r²SCAN": {"on_each_member's_sign": {"agree": 3, "disagree": 0}, "on_each_pair's_order": {"agree": 3, "disagree": 0}, "mean_difference": -0.1, "mean_absolute_difference_as_percent_of_the_mean_size": 5.6, "mean_absolute_difference_in_changes_between_members_as_percent_of_their_mean_size": 28.6}, "HSE06 against r²SCAN": {"on_each_member's_sign": {"agree": 3, "disagree": 0}, "on_each_pair's_order": {"agree": 3, "disagree": 0}, "mean_difference": 0.133, "mean_absolute_difference_as_percent_of_the_mean_size": 11.1, "mean_absolute_difference_in_changes_between_members_as_percent_of_their_mean_size": 57.1}, "r²SCAN with spin–orbit coupling against r²SCAN": {"on_each_member's_sign": {"agree": 3, "disagree": 0}, "on_each_pair's_order": {"agree": 3, "disagree": 0}, "mean_difference": 0.467, "mean_absolute_difference_as_percent_of_the_mean_size": 25.9, "mean_absolute_difference_in_changes_between_members_as_percent_of_their_mean_size": 57.1}}}]}